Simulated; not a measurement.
{"formula": "CoPt5Sb", "space_group": "P4/mmm", "property": "magnetic moments under pressure", "method": {"name": "r²SCAN, from cells of slightly less and more volume with the shape and atoms relaxed, at 0 K", "program": "dft", "known_error": "In our tests of r²SCAN on three strongly magnetic metals, the net moment's fall with pressure was within 12% of the measured one in two of them, but three times too small in YFe₂, and in 29 crystals whose d ln m/d ln V was 1 or more, another meta-GGA found no magnetic order in half, and typically differed by a factor of two in the rest."}, "notes": ["The values leave out spin–orbit coupling.", "The remaining notes are on the crystal's structure and ground state.", "r²SCAN puts the magnetic metals Cr, Fe and Co too low in energy beside many of their compounds, so one that has been made can seem unstable, most of all where that element is among its competing phases.", "r²SCAN can give a metal moments that are too large, or that the real one lacks, and can choose the wrong order."], "values": {"log_moment_slope_with_log_volume": 0.28, "hydrostatic_bulk_modulus_GPa": 203}, "structure": {"cell": {"a": 3.905, "c": 7.613}, "sites": [["Co", "1a", 0, 0, 0], ["Pt", "1c", 0.5, 0.5, 0], ["Pt", "4i", 0, 0.5, 0.2548], ["Sb", "1d", 0.5, 0.5, 0.5]], "relaxed_in": "r²SCAN", "starting_structure": "a calculated one from the Alexandria database"}, "ground_state": {"method": "r²SCAN", "program": "dft", "energy_above_hull_meV_per_atom": 4, "magnetic_order": "antiferromagnetic"}, "notes_on_the_results": {"notes": ["With 2% less and more volume (steps of 0.02 in ln V), and the shape and atoms relaxed, in the same magnetic order, the pressure changes by +4.27 and −3.84 GPa, which is a bulk modulus of 203 GPa. Each 1% of volume changes a by 0.33% and c by 0.33%.", "The integral of the spin density's size, which is 0.40 μB per atom, changes by −0.59% when squeezed and by +0.55% when stretched, so d ln m/d ln V is 0.28."]}, "run_times": {"this_property": ["r²SCAN relaxation in a fixed cell, 6 runs (14 atoms, 400 k-points, spin-polarised): from 34 s (1 step) to 66 s (3 steps) on 16 vCPUs (AMD EPYC), summing to 5.3 min."]}}